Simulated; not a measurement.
{"material": "A free film of non-polar orthorhombic (Pbcn) Hf0.5Zr0.5O2 with (110) faces, 3 layers of cations thick, at its crystal's own lattice, bare", "series": ["A free film of non-polar orthorhombic (Pbcn) Hf0.5Zr0.5O2 with (110) faces, at its crystal's own lattice, bare. What changes is the thickness.", "A free film of a compound in the phase non-polar orthorhombic (Pbcn) with (110) faces, 3 layers of cations thick, at its crystal's own lattice, bare. What changes is the compound."], "method": "Plane-wave PAW DFT in VASP 6.6.1, with static nuclei and a 600 eV cutoff, on a neutral periodic film of Zr6Hf6O24 with 14 Å of vacuum and a dipole correction. It was cut from the crystal's r²SCAN+rVV10 structure (indexed on a cell of 4.951, 5.693 and 5.207 Å at 90.0°, 90.7° and 90.0°), with a face of 5.207 × 7.544 Å at 90.4°. Hf and Zr fill alternate planes, which cross the film. Energies are on a 2×1 k-mesh that is shifted off Γ. Levels are on a 2×2 one with Γ, which can miss a band's edge, and so are HSE06's energies, as differences from r²SCAN+rVV10's. One-shot HSE06 is HSE06's energy and levels on r²SCAN+rVV10's orbitals, without self-consistency. There is no vibrational energy, substrate or electrode. The learned potential PET-MAD, with an electrostatic term of ours, relaxed 222 arrangements of a face on 1 cut between the layers of cations, with the inside held, and then 10 whole films. It also relaxed 4 starts made from the forms that like films take at another thickness or strain, in a smaller cell or in a like compound, or from its own with Hf and Zr exchanged. With steps from PET-MAD, r²SCAN+rVV10 relaxed 1 structure. No larger cell was searched, and no other phase unless this film or a like one fell into it. Every atom was free, with no symmetry. The other functionals' values are single points on that structure and on its crystal's. By our own marks, a film keeps its phase if at most a twentieth of its middle layers' bonds break, as few are new, and as vectors they lie within 0.35 Å of the crystal's on average. A bond that moves by over 1.2 Å counts as broken.", "known_errors": ["r²SCAN+rVV10's bare surface energies, as means over Wulff shapes, against 17 measured on oxides, nearly all by calorimetry on powders: 28% off on average (our mark is 25%), and 7 are too large in size; the changes between them are 79% off (mark 50%), and 37 of 49 go the right way. This missed our marks. The measurements disagree too: monoclinic ZrO2 has 3.45 J/m² by its heat of solution (Radha et al., 2009), and 1.93 by that of adsorbing water (Drazin and Castro, 2015).", "r²SCAN+rVV10's shifts of the outer atoms, against 18 from diffraction on TiO2, Al2O3, MgO and ZnO: 64% off on average (our mark is 40%), and 12 are too large in size; 16 of 18 have the right sign. This missed our marks.", "The crystals' ionisation energies in HSE06, one-shot or self-consistent, against 9 from photoemission on oxides and GaN: 7% off on average (our mark is 10%), and 3 are too large in size; the changes between them are 71% off (mark 50%), and 24 of 27 go the right way. This missed our marks.", "A search with twice the effort, from another seed, found a lower form, by over 0.02 J/m², in 0 of 40 bare films that keep their phase. The largest gain was 0.00 J/m², or 0% of their mean surface energy.", "The records give the forms so found, but a film with no such start may have missed as much.", "In PBEsol, Quantum ESPRESSO's energies for each area differ from VASP's by 1.1% on average, in 82 of our bare films.", "On average over the 306 of our bare Hf0.5Zr0.5O2 films that had both, one-shot HSE06 differs from self-consistent HSE06 by 0.2% in the energy for each area, +0.05 eV (+0.6%) in the ionisation energy and +0.13 eV (+2.4%) in the gap."], "thickness_at_the_crystal's_density_nm": 1.12, "r²SCAN+rVV10_phase": "Of the 36 bonds that its middle has as cut, it has broken 0, and it has made 0 new. As vectors they lie 0.13 Å from the crystal's. The coordination there is 5.9. So it keeps its phase.", "energies": {"about": "The film's energy over that of its crystal, for the area of its two faces, so it's their mean.", "surface_energy_J_per_m2": {"r²SCAN+rVV10": 1.734, "r²SCAN": 1.533, "PBEsol": 1.394, "LDA": 1.549, "one-shot HSE06": 1.404, "HSE06": 1.401, "spread_as_percent_of_the_main_value": 20}, "the_compound's_usual_phase": "monoclinic (P2₁/c)", "the_film's_energy_over_that_phase's_crystal_meV_per_cation": {"r²SCAN+rVV10": 840.3, "r²SCAN": 734.0, "PBEsol": 716.1, "LDA": 827.4, "one-shot HSE06": 656.3, "HSE06": 656.9}, "its_own_crystal's_part_of_that_meV_per_cation": {"r²SCAN+rVV10": 131.8, "r²SCAN": 107.5, "PBEsol": 146.6, "LDA": 194.3, "one-shot HSE06": 82.6, "HSE06": 84.5}}, "r²SCAN+rVV10_stress": {"about": "The film's stress beyond its crystal's, as the mean of its two faces. It's positive where a face would shrink, and x is along the cell's first axis.", "surface_stress_N_per_m": {"xx": -3.17, "yy": -0.49, "xy": 0.35}}, "levels_eV": {"the_top's_vacuum_over_the_bottom's": {"r²SCAN+rVV10": 0.0, "r²SCAN": 0.0, "PBEsol": 0.0, "LDA": 0.0, "HSE06": 0.0}, "about_the_edges": "Against the vacuum beside each face. The film's own edges are its last filled and first empty levels, wherever in the film they lie. The crystal's edges are those of the bulk, placed by the mean potential at the middle layers' cations, so they leave out surface states and confinement.", "the_film's_own_edges": {"r²SCAN+rVV10": {"top": {"ionisation_energy": 6.71, "electron_affinity": 2.13}, "bottom": {"ionisation_energy": 6.71, "electron_affinity": 2.14}, "gap": 4.58}, "one-shot HSE06": {"top": {"ionisation_energy": 7.45, "electron_affinity": 1.65}, "bottom": {"ionisation_energy": 7.46, "electron_affinity": 1.65}, "gap": 5.8}, "HSE06": {"top": {"ionisation_energy": 7.41, "electron_affinity": 1.72}, "bottom": {"ionisation_energy": 7.41, "electron_affinity": 1.72}, "gap": 5.69}}, "the_crystal's_edges": {"r²SCAN+rVV10": {"top": {"ionisation_energy": 6.93, "electron_affinity": 1.75}, "bottom": {"ionisation_energy": 6.94, "electron_affinity": 1.75}, "gap": 5.19}, "one-shot HSE06": {"top": {"ionisation_energy": 7.69, "electron_affinity": 1.28}, "bottom": {"ionisation_energy": 7.69, "electron_affinity": 1.28}, "gap": 6.41}, "HSE06": {"top": {"ionisation_energy": 7.64, "electron_affinity": 1.33}, "bottom": {"ionisation_energy": 7.64, "electron_affinity": 1.34}, "gap": 6.31}}}, "r²SCAN+rVV10_structure": {"about": "Coordinations are Hoppe's effective ones, with their weighted bond lengths. An anion's charge is Bader's, with its hydrogens'. A face's anions are those down to 1.2 Å under its outer layer of cations.", "space_group_within_0.05_A": "P-1", "its_cut_leaves_two_like_faces": true, "the_crystal": {"coordination": 5.8, "bond_A": 2.089, "bader_charge_e": 2.68, "anions": ["8 O on 3 cations at 2.10 Å, -1.34 e"]}, "layers_of_cations_from_the_top": {"coordination": [5.3, 5.9, 5.3], "bond_A": [2.061, 2.085, 2.061], "bader_charge_e": [2.63, 2.68, 2.63]}, "spacings_between_them_A": [3.708, 3.708], "their_changes_from_the_crystal's_percent": [-0.7, -0.7], "each_face's_anions_and_any_foreign_ones_inside": {"top": ["2 O on 2 cations at 1.99 Å, -1.25 e", "4 O on 3 cations at 2.09 Å, -1.34 e"], "bottom": ["2 O on 2 cations at 1.99 Å, -1.25 e", "4 O on 3 cations at 2.09 Å, -1.34 e"]}, "cell_A": [[5.207, 0.0, 0.0], [-0.057, 7.544, 0.0], [0.0, 0.0, 23.8]], "fractional_positions": {"O": "0.5107 0.5456 0.7055; 0.9160 0.0612 0.7053; 0.0299 0.6645 0.6815; 0.3946 0.1609 0.6805; 0.5374 0.8575 0.6382; 0.8786 0.3578 0.6353; 0.3769 0.4643 0.6036; 0.0346 0.9637 0.6034; 0.5413 0.1183 0.5532; 0.8862 0.6208 0.5524; 0.0409 0.2395 0.5200; 0.3895 0.7383 0.5197; 0.5356 0.4296 0.4804; 0.8842 0.9284 0.4801; 0.0387 0.5472 0.4476; 0.3836 0.0495 0.4469; 0.8900 0.2043 0.3966; 0.5474 0.7036 0.3965; 0.0457 0.8102 0.3647; 0.3870 0.3105 0.3619; 0.5297 0.0071 0.3195; 0.8942 0.5035 0.3185; 0.0086 0.1069 0.2948; 0.4136 0.6224 0.2945", "Zr": "0.2228 0.4046 0.6789; 0.7038 0.6132 0.6335; 0.2184 0.9788 0.5251; 0.7063 0.1890 0.4750; 0.2204 0.5546 0.3664; 0.7013 0.7636 0.3212", "Hf": "0.1902 0.9108 0.6771; 0.7151 0.1137 0.6338; 0.2040 0.4826 0.5256; 0.7207 0.6853 0.4744; 0.2093 0.0543 0.3663; 0.7342 0.2571 0.3230"}}, "run_times": ["a crystal's r²SCAN+rVV10 relaxation in VASP, with steps from PET-MAD, 6 runs (12 to 24 atoms): 246 to 776 s each on 16 vCPUs (AMD EPYC, Intel Xeon).", "a search of the faces with the learned potential PET-MAD, 2 runs (36 atoms): 119 to 154 s each on 16 vCPUs (Intel Xeon).", "a film's r²SCAN+rVV10 relaxation in VASP, with steps from PET-MAD (36 atoms): 443 s on 16 vCPUs (Intel Xeon).", "relaxations with the learned potential PET-MAD (36 atoms): 64 s on 8 vCPUs (AMD EPYC).", "a film's single points in VASP, in r²SCAN+rVV10, r²SCAN, PBEsol and the LDA, with Bader's charges by critic2 (36 atoms): 452 s on 16 vCPUs (AMD EPYC).", "a film's one-shot HSE06 single point in VASP, after one in r²SCAN+rVV10 (36 atoms): 442 s on 16 vCPUs (Intel Xeon).", "a film's HSE06 single point in VASP, after one in r²SCAN+rVV10 (36 atoms): 2,869 s on 32 vCPUs (AMD EPYC).", "a crystal's single points in VASP, in r²SCAN+rVV10, r²SCAN, PBEsol and the LDA, with Bader's charges by critic2 (12 atoms): 225 s on 8 vCPUs (AMD EPYC).", "a crystal's one-shot HSE06 single point in VASP, after one in r²SCAN+rVV10, 3 runs (12 atoms): 191 to 270 s each on 8 vCPUs (AMD EPYC).", "a crystal's HSE06 single point in VASP, after one in r²SCAN+rVV10, 3 runs (12 atoms): 929 to 1,137 s each on 32 vCPUs (AMD EPYC).", "a crystal's single points in VASP, in r²SCAN+rVV10, r²SCAN, PBEsol and the LDA, with Bader's charges by critic2, 2 runs (12 atoms): 227 to 322 s each on 16 vCPUs (AMD EPYC)."]}